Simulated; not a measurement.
{"formula": "Ag2Al2TeS3", "space_group": "C2", "property": "point defect", "of": {"defect": "Sr on Ag's site"}, "method": {"name": "r²SCAN supercell at one k-point, searched from several starting structures in PBEsol, corrected for its size, and set against HSE06's band edges", "program": "VASP 6.6.1, with our DFT code for the band edges and the permittivity, and pydefect 0.10.1 for the correction"}, "notes": ["Charges from +1 to −1 were calculated, in a supercell of 48 atoms whose images lie 10.7 Å apart. There, at one mean-value k-point, away from Γ, VASP relaxed eleven defect structures with PBEsol, and then, with r²SCAN, the best at each charge that the defect held. A relaxation stops, often at its first step in the second functional, once it is predicted to gain under 4 meV more in the first or 8 meV in the second, and that gain is counted. One that runs out of steps may have up to 50 meV left. The size correction (after Kumagai and Oba) uses a static permittivity of 8.0 to 8.7 by axis.", "The band edges are HSE06's, by our DFT code, 2.6 eV apart. Aligned by the mean electrostatic potential, HSE06's valence-band top lies 0.45 eV below r²SCAN's, and its conduction-band bottom 0.09 eV above r²SCAN's, whose gap is 2.06 eV with the supercell's settings. These values leave out spin–orbit coupling, which narrows the ground state's gap by 0.05 eV. Unless it is said below, a deep level stays put while those edges move, so its depth changes by that edge's shift.", "Only the nearest neighbours are listed, so longer bonds may be left out.", "The remaining notes are on the crystal's structure and ground state.", "r²SCAN puts Cu's and Ag's filled d levels too high, so such a compound's gap is typically 0.6 to 1.1 eV too narrow, and can close."], "caution": "Some of these results are doubtful; see the notes after them.", "structure": {"cell": {"a": 12.043, "b": 5.796, "c": 6.028, "beta": 117.45}, "sites": [["Ag", "4c", 0.1412, 0, 0.8708], ["Al", "4c", 0.1313, 0.544, 0.3967], ["Te", "2a", 0, 0.3008, 0], ["S", "2b", 0, 0.7446, 0.5], ["S", "4c", 0.2496, 0.2874, 0.6989]], "relaxed_in": "r²SCAN", "starting_structure": "a calculated one from the Open Quantum Materials Database"}, "values": {"stable_charges": null, "transition_levels": null, "formation_energy_with_fermi_level_at_valence_band_top_eV": null, "formation_energy_with_fermi_level_in_mid_gap_eV": null}, "ground_state": {"method": "r²SCAN", "program": "our DFT code", "energy_above_hull_meV_per_atom": 49, "magnetic_order": "none"}, "notes_on_the_results": {"notes": ["The defect's levels aren't settled, since at a charge of −1 the whole cell rearranged. Started from the same rearrangement, the perfect supercell gains nothing that matters in PBEsol, so the rearrangement is the defect's own, and reaches too far for this cell.", "The study goes on without counting those runs of the defect, so none of the numbers below is settled. As the Fermi level rises through the gap, the defect's charge goes from +1 to 0. (+1/0) is shallow: no deeper state of its electron was found, and a hydrogen-like model with a calculated band mass of 0.24 free-electron masses binds it by roughly 0.045 eV.", "At a charge of +1, it has 3 S at 2.82 to 2.86 Å, 2 Te at 3.21 to 3.57 Å and 1 Ag at 3.41 Å, where Ag had 3 S at 2.56 to 2.61 Å and 1 Te at 2.79 Å, and lies 0.5 Å off the site.", "Formation energy, not settled: 1.21 eV with the Fermi level in mid-gap (−0.08 eV at the valence-band top and 2.47 eV at the conduction-band bottom), under the conditions of growth that favour the defect most, with chemical potentials, counted from the elements at 0 K, of −4.38 eV for Sr and 0.00 eV for Ag, in equilibrium with elemental Ag, solid Ag₂Te from our own calculations, solid Al₂S₃ from the Materials Project, solid AgAlTe₂ from the Materials Project and solid SrAl₂S₄ from the Materials Project. Where the energy is below zero, the defect would form until it had moved the Fermi level. These energies put the crystal 49 meV per atom above its competing phases of other formulas, so it is taken as level with them, which narrows the chemical potentials' range or fixes them.", "At a charge of −1 at least one starting structure didn't settle, or rearranged the whole cell, and is left out.", "These further numbers aren't settled. Another state at a charge of −1 isn't counted, since the whole cell rearranged. If it is counted, then by r²SCAN's own states, at +1, 0 and −1, (+1/−1) lies 0.05 eV below the conduction-band bottom."], "on_the_method": {"known_error": "Twenty donors' levels were 0.15 eV from measured ones on average, but the seven deeper than 0.1 eV were 0.4 off and the worst 1.4; formation energies were 0.5 eV off for Schottky and Frenkel pairs, nearly all in halides, and a like calculation of neutral oxygen vacancies was 0.8 eV off."}}, "run_times": {"this_property": ["Our DFT code, r²SCAN single point (8 atoms, 60 k-points): 9 s on 4 vCPUs (AMD EPYC).", "Our DFT code, HSE06 single point with band energies (8 atoms, 60 k-points, bands at 3 k-points): 64 s on 16 vCPUs (AMD EPYC).", "Our DFT code, r²SCAN single point with band energies (8 atoms, 5×5×5 k-mesh, bands at 4 k-points): 18 s on 4 vCPUs (AMD EPYC).", "Our DFT code, r²SCAN DFPT Γ-point phonons, permittivity and Born charges with their ground state (8 atoms, 96 k-points, further k-points of its own for the field's response): 30 s on 16 vCPUs (AMD EPYC).", "pydefect, finite-size charge corrections, 14 runs: 2 to 3 s each on 4 vCPUs (AMD EPYC), summing to 36 s.", "Its runs, timed or not, include those on the perfect crystal, and any on an element, but not those behind its hull of competing phases."]}}